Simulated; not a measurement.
{"formula": "TbPO4", "space_group": "I4_1/amd", "property": "the elastic constants, and the bulk, shear and Young's moduli", "method": {"name": "small strains, starting from the crystal as relaxed in PBE+D3", "program": "our DFT code", "run_in": "PBE+D3", "as_run": ["Our DFT code strained the relaxed crystal, in PBE+D3."], "in_general": "The cell is strained slightly along each independent direction, its atoms are relaxed, and the elastic constants are read from the stresses, in the ground state's own method and magnetic order. The moduli are Hill's means for a dense polycrystal at 0 K. They say how a perfect crystal gives at first, and nothing of when it yields or breaks. Our DFT code, VASP or ABINIT gives the forces and stresses, and our own scripts fit the constants to them. Outside our DFT code they also relax the atoms, and they correct VASP's stress for its cutoff.", "caveats": ["Our PAW files hold the 4f electrons of Tb in the core, as those of a trivalent ion, so its 4f moments and levels are left out unless a method treats that shell by name."]}, "notes": ["Our DFT code strained the relaxed crystal, in PBE+D3."], "caution": "Some of these results are doubtful; see the notes after them.", "structure": {"origin_choice": 2, "cell": {"a": 6.943, "c": 6.066}, "sites": [["Tb", "4a", 0, 0.75, 0.125], ["P", "4b", 0, 0.25, 0.375], ["O", "16h", 0, 0.0751, 0.2155]], "relaxed_in": "PBE+D3", "starting_structure": "a measured one from the Crystallography Open Database"}, "values": {"bulk_modulus_in_GPa": 145, "shear_modulus_in_GPa": 61, "Young's_modulus_in_GPa": 160}, "notes_on_the_results": {"notes": ["Elastic constants in GPa (atoms relaxed under strains of about 1%, x along a and y in the plane of a and b): C₁₁ = 273, C₁₂ = 28.6, C₁₃ = 96.4, C₃₃ = 356, C₄₄ = 70.5, C₆₆ = 15.4.", "A polycrystal, by Hill's mean: bulk modulus 145 GPa, shear modulus 60.7 GPa, Young's modulus 160 GPa, Poisson's ratio 0.32. The crystal is so anisotropic that the mean is only a rough guide, since Reuss's and Voigt's bounds put the shear modulus between 44.8 and 76.6 GPa."]}, "run_times": {"this_calculation": ["Our DFT code, PBE+D3 relaxation in a fixed cell for the elastic constants, 4 runs (12 atoms, 5×5×5 k-mesh): from 11 s (4 steps) to 23 s (6 steps) on 4 vCPUs (AMD EPYC), summing to 66 s."]}}